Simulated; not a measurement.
{"formula": "Cs2FeBr4", "space_group": "P-1", "property": "magnetic ground state among collinear orders", "method": {"name": "r²SCAN+U+rVV10 (U = 2.5 eV on Fe)", "program": "dft", "known_error": "On oxides and halides with a U in our tests, it told rightly whether a magnet has a net moment or is an antiferromagnet in 158 of 184, missed measured ordered moments by 0.3 μB on average, and gave an order to 10 of 11 that really have none. Its competing phases and elements may have used any of our builds. Put on one zero, their energies agreed within 0.13 meV per atom in nine of ten, but about one magnetic run in fifty ended in another state."}, "notes": ["The moments are spins alone, and a site's is that within a sphere whose radius is about 0.4 of its atom's shortest bond.", "A label such as Br1 counts that element's sites, in the structure's order.", "In our tests on five chlorides and bromides, the gap in r²SCAN with a U was up to 1.5 eV too narrow.", "With a U, an order of the d orbitals can distort a crystal far more than it really does."], "caution": "Some of these results are doubtful; see the notes after them.", "structure": {"cell": {"a": 7.173, "b": 7.591, "c": 10.238, "alpha": 89.41, "beta": 70.2, "gamma": 89.89}, "sites": [["Cs", "2i", 0.1664, 0.2542, 0.0303], ["Cs", "2i", 0.2637, 0.7534, 0.3998], ["Fe", "2i", 0.4049, 0.7533, 0.7713], ["Br", "2i", 0.2391, 0.2557, 0.3543], ["Br", "2i", 0.243, 0.0103, 0.7124], ["Br", "2i", 0.2526, 0.4939, 0.7081], ["Br", "2i", 0.3103, 0.7546, 0.0296]], "relaxed_in": "r²SCAN+U+rVV10 (U = 2.5 eV on Fe)", "starting_structure": "a calculated one from the Alexandria database"}, "values": {"magnetic_order": "antiferromagnetic", "kind_of_order_is_decided_in_this_method": true, "net_moment_μB_per_formula_unit": 0.0, "site_moments_μB": {"Fe": [3.53, -3.53], "Br1": [0.03, -0.03], "Br2": [0.04, -0.04], "Br3": [0.03, -0.03]}, "list_of_orders": [{"order": "the ground state's order (spins opposed in none of the Fe–Fe pairs at 6.42 Å, half at 6.52 Å, all at 6.54 Å and 3/4 at 7.18 Å)", "energy_meV_per_magnetic_atom": -0.8}, {"order": "spins opposed in none of the Fe–Fe pairs at 6.42 Å, half at 6.52 Å, all at 6.54 Å and 1/4 at 7.18 Å", "energy_meV_per_magnetic_atom": -0.8}, {"order": "spins opposed in all of the Fe–Fe pairs at 6.42 Å, half at 6.52 Å, none at 6.54 Å and 3/4 at 7.18 Å", "energy_meV_per_magnetic_atom": -0.8}, {"order": "spins opposed in all of the Fe–Fe pairs at 6.42 Å, half at 6.52 Å, none at 6.54 Å and 1/4 at 7.18 Å", "energy_meV_per_magnetic_atom": -0.8}, {"order": "parallel spins", "energy_meV_per_magnetic_atom": 0}]}, "ground_state": {"method": "r²SCAN+U+rVV10", "program": "dft", "energy_above_hull_meV_per_atom": 22}, "notes_on_the_results": {"notes": ["By their coarse meshes of k-points, the list's energies can be several meV off.", "The lowest orders that were compared lie within 1 meV per magnetic atom of each other, so in this method the crystal would order only below about 10 K, if at all, unless other pairs of spins couple more strongly.", "The crystal's relaxation began in space group P2_1/m with 14 atoms in the primitive cell, and didn't keep that symmetry.", "Spins are parallel out to 6.42 Å, and opposed in half of the Fe–Fe pairs at 6.52 Å and in all at 6.54 Å. The spins form (110) layers 1.6 to 3.4 Å apart, two up and two down. With its spins parallel, the net moment is 4.00 μB per formula unit, which counts the spin outside the spheres too.", "This is the lowest state found from 22 collinear starts. The list's distances and energies, per Fe, are from rougher runs with fewer k-points, on the structure relaxed from parallel spins. With the full k-points, and relaxed only where that promised a gain, this state lies 0.8 meV per Fe below parallel spins. Relaxing this order promised next to no gain, so its structure is the one to which the parallel start relaxed. The list leaves out further states, from −0.4 up.", "The electrons with a U may settle in several states, and this is the lowest that a search found in this cell. The orbitals with a U have less symmetry than the starting structure, and the atoms were free to follow. A run that starts from free atoms' orbitals, with high parallel spins, ends instead in another insulating state. That lies 3 meV per atom above the lowest state that a search of the orbitals finds, with both on a starting guess that a learned potential had relaxed and DFT hadn't."]}}